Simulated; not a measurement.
{"formula": "OsBr5", "space_group": "P-1", "property": "relaxed structure and formation energy", "method": {"name": "r²SCAN+rVV10", "program": "dft", "known_error": "On crystals of molecules or chains in our tests, it missed measured formation enthalpies by 0.07 eV per atom and volumes by 3% on average. Its competing phases and elements may have used any of our builds. Put on one zero, their energies agreed within 0.13 meV per atom in nine of ten, but about one magnetic run in fifty ended in another state."}, "notes": ["The values with spin–orbit coupling rest on a further run, with no atom moved and the spins started along c. All the others leave it out.", "The hull is built from a list of measured and predicted phases of these elements, in the same method. Most of those were relaxed by a learned potential and then loosely by DFT, which in a few left the potential's cell as it was.", "In our tests the cohesive energies of 22 transition metals missed by 0.4 eV per atom on average, and a compound carries its elements' errors in proportion.", "The cohesive energy is relative to free atoms, and not to free molecules.", "A label such as Br1 counts that element's sites, in the structure's order.", "The formation energy is relative to hcp Os and solid Br₂.", "Our list of phases has no other structure of this formula, so none was compared.", "Its gap is called direct or indirect in the zone of the magnetic cell, which is twice as large as the crystal's primitive cell and folds its bands.", "Without a U, the gap in r²SCAN+rVV10 of a compound with moments on an open d shell can be several times too narrow.", "With spin–orbit coupling a gap in r²SCAN+rVV10 is usually too narrow, so it needn't be nearer the real one than the gap without.", "The magnetic orders were compared without spin–orbit coupling, which is strong on Os, and can change which is lowest.", "r²SCAN+rVV10 can choose the wrong magnetic order, or give one to a crystal that really has none."], "caution": "Some of these results are doubtful; see the notes after them.", "values": {"formation_energy_eV_per_atom": -0.213, "energy_above_hull_meV_per_atom": 0, "cohesive_energy_eV_per_atom": 2.88, "band_gap_eV": 0.61, "gap_is_direct": true, "least_direct_gap_eV": 0.61, "density_g_per_cm3": 5.75, "volume_Å3_per_atom": 28.38, "magnetic_order": "antiferromagnetic", "kind_of_order_is_decided_in_this_method": true, "net_moment_μB_per_formula_unit": 0.0, "formation_energy_with_spin_orbit_eV_per_atom": -0.218, "band_gap_with_spin_orbit_eV": 0.5, "dimensions_of_bonding": 0, "is_polar": false, "nearest_neighbours_Å": {"Os–Br": 2.39}, "neighbours": {"Os": "6 Br at 2.39 to 2.60 Å [OsBr₆ octahedron, angles 82 to 98°]", "Br1": "1 Os at 2.39 Å", "Br2": "1 Os at 2.42 Å", "Br3": "2 Os at 2.59 and 2.60 Å (98° apart)", "Br4": "1 Os at 2.43 Å", "Br5": "1 Os at 2.39 Å"}, "shortest_distances_of_other_pairs_Å": {"Os–Os": 3.91}, "lowest_mixture_of_other_formulas": [{"formula": "OsBr4", "space_group": "Cmmm", "share_of_atoms": 0.833, "formation_energy_eV_per_atom": -0.218, "structure_is_by_analogy": true}, {"formula": "Br2", "share_of_atoms": 0.167}], "energy_above_that_mixture_meV_per_atom": -31}, "structure": {"cell": {"a": 6.345, "b": 6.928, "c": 9.361, "alpha": 109, "beta": 90.65, "gamma": 116.96}, "sites": [["Os", "2i", 0.1038, 0.2128, 0.2154], ["Br", "2i", 0.0741, 0.8132, 0.5636], ["Br", "2i", 0.1205, 0.6117, 0.8484], ["Br", "2i", 0.2509, 0.1891, 0.9556], ["Br", "2i", 0.3158, 0.0121, 0.255], ["Br", "2i", 0.4539, 0.5852, 0.3389]], "relaxed_in": "r²SCAN+rVV10", "before_relaxation": {"source": "a calculated one from the Open Quantum Materials Database", "space_group": "P-1", "cell": {"a": 6.601, "b": 7.273, "c": 9.562, "alpha": 109.28, "beta": 90.48, "gamma": 116.92}, "sites": [["Os", "2i", 0.1005, 0.2071, 0.2106], ["Br", "2i", 0.0712, 0.8142, 0.5695], ["Br", "2i", 0.116, 0.6239, 0.8515], ["Br", "2i", 0.2409, 0.1793, 0.9546], ["Br", "2i", 0.3062, 0.0161, 0.2534], ["Br", "2i", 0.44, 0.566, 0.3302]]}}, "notes_on_the_results": {"notes": ["DFT reaches this structure both by itself and after a learned potential has taken the relaxation's first steps. No distortion of lower symmetry was looked for, except any that an order of spins or orbitals brings, so the crystal may be unstable against one.", "Some of its opposed spins lie within one molecule or ion, so they may only be paired there, with no long-range order.", "Through its 6 Br, Os shares an edge with 1 Os.", "The strongest bonds, judged by their lengths, form separate Os₂Br₁₀ groups, and the shortest contact between those is Br–Br at 3.63 Å.", "A non-collinear magnetic order, of which none was calculated, is likely to be lower."]}, "run_times": {"relaxation_and_ground_state": ["The learned potential PET-MAD, first guess at the structure, which DFT may not use (12 atoms): 13 s on 4 vCPUs (AMD EPYC).", "r²SCAN+rVV10 single point, 25 runs: from 6 s (12 atoms, 60 k-points, light settings) to 37 s (24 atoms, 32 k-points, spin-polarised, light settings) on 16 vCPUs (Intel Xeon), summing to 7.6 min.", "r²SCAN+rVV10 relaxation, 5 runs (spin-polarised): from 17 s (12 atoms, 32 k-points, 6 steps) to 49 s (24 atoms, 30 k-points, 7 steps) on 16 vCPUs (Intel Xeon), summing to 2.6 min.", "r²SCAN+rVV10 single point with band energies, 4 runs (24 atoms, spin-polarised): from 27 s (24 k-points, bands at 15 k-points) to 77 s (72 k-points, bands at 55 k-points) on 16 vCPUs (Intel Xeon), summing to 3.8 min.", "r²SCAN+rVV10+SOC single point with band energies, 2 runs (24 atoms, 24 k-points): 79 s (bands at 15 k-points) and 83 s (with a search for the band edges over many further k-points) on 16 vCPUs (Intel Xeon).", "Together these used 4.5 vCPU-hours."]}}